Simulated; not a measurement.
{"formula": "Ba2BiAmO6", "space_group": "C2/m", "property": "refractive index and optical absorption", "method": {"name": "r²SCAN by independent particles, moved to HSE06's gap, without excitons, local fields, phonons or spin–orbit coupling", "program": "dft", "known_error": "We have no test on magnets, and in our tests on 54 other crystals with direct gaps over 1.2 eV, it missed the refractive index measured below the gap by 3% on average."}, "notes": ["In a magnet one shift for all transitions is crude, and those within an ion's own shell, which colour many such crystals, are missing. With Bi and Am, spin–orbit coupling could lower the edge by anything from almost nothing to about 1.2 eV, and no value from this spectrum is corrected for that. If p, d or f levels of Bi and Am form a band edge, spin–orbit coupling mixes them, which can brighten a weak or forbidden transition, though not one that parity forbids, and can shrink the spread between polarisations. r²SCAN misplaces the f levels of Am, so the transitions from or to them are unreliable.", "Spin–orbit coupling, which is left out, splits a partly filled f shell, and may change the gap and this spectrum markedly.", "The onsets share the error of HSE06's gap. We have no test on such magnets, and in our tests on four magnetic dioxides of actinides HSE06 missed the measured gap by 0.3 eV on average.", "The remaining notes are on the crystal's structure and ground state.", "Nearly all the compounds of Am from which the hull is built are copies of like elements' compounds, so a missing competing phase is likelier than usual.", "A partly filled 5f shell has several states in r²SCAN, and a calculation can end in one that is up to 0.1 eV per atom above the lowest, with another gap and another ranking of the magnetic orders. An order of the 5f electrons can distort a crystal far more here than it really does: in our tests it strained a cubic one by 3.5%. In our tests against measurement, r²SCAN bound trivalent americium too weakly, by about 0.8 eV for each Am atom, and tetravalent by 0.4. So it can make americium divalent where it really isn't.", "The ground state's moments on americium are the spins alone, without the orbital moments that spin–orbit coupling brings. In trivalent americium, the usual kind, the orbital moment cancels the spin, so americium may really have no moment.", "r²SCAN puts the filled 5f levels of americium too high and the empty ones too low, so the real gap may be much wider than r²SCAN's, as it was by 1.5 to 2 eV in our tests of three dioxides.", "r²SCAN can choose the wrong magnetic order, or give one to a crystal that really has none."], "structure": {"cell": {"a": 10.697, "b": 6.17, "c": 6.234, "beta": 125.48}, "sites": [["Ba", "4i", 0.2498, 0, 0.7423], ["Bi", "2a", 0, 0, 0], ["Am", "2d", 0, 0.5, 0.5], ["O", "4i", 0.2593, 0, 0.1848], ["O", "8j", 0.0418, 0.2573, 0.3011]], "relaxed_in": "r²SCAN", "starting_structure": "a guess, made by putting other elements into another crystal's structure, with its cell estimated from like compounds, by learned potentials and a fit to DFT's volumes"}, "values": {"refractive_index_at_long_wavelengths": 2.8, "electronic_permittivity": 7.83, "refractive_index_at_589_nm": 3.24, "refractive_index_at_589_nm_by_polarisation": {"along a": 2.69, "along b": 2.88, "perpendicular to the ab plane": 4.51}, "birefringence_at_long_wavelengths": 0.142, "birefringence_at_589_nm": 1.821, "abbe_number": null, "onset_of_direct_absorption_at_1_per_μm_eV": 1.59, "onset_above_band_gap_eV": 0.13, "onset_of_direct_absorption_at_10_per_μm_eV": 1.71, "direct_absorption_at_589_nm_per_μm": 49, "efficiency_of_an_ideal_solar_cell_0.5_μm_thick_by_direct_absorption_percent": 26.9}, "ground_state": {"method": "r²SCAN", "program": "dft", "energy_above_hull_meV_per_atom": 0, "magnetic_order": "antiferromagnetic"}, "notes_on_the_results": {"notes": ["Every transition is moved up by 0.52 eV, which makes the least direct gap 1.59 eV, as in HSE06. The band gap in HSE06 is 1.45 eV, and without phonons nothing is absorbed between the two.", "The transition across r²SCAN's least direct gap is weak: its Kane energy 2|p|²/m is 0.81 eV, as a mean over polarisations. The first transition at that point whose mean Kane energy is 1 eV or more lies 0.65 eV higher.", "Some polarisation reaches 1 per μm at 1.59 eV, and at 1.70 eV all of them do, a spread of 0.11 eV. The first polarisation lies along b and the last at 47° from c, 90° apart.", "Up to 9 eV, the mean ε₂, smoothed by 0.1 eV, has peaks of 13 at 2.1 eV, 3.7 at 4.4 eV and 3.9 at 5.6 eV.", "Light of 589 nm lies above the direct gap, so the index there is the real part of a complex one, which we haven't tested and which can change fast with the wavelength. The mean index doesn't rise from 656 nm to 486, where it is 3.70 and 1.15, so it has no Abbe number.", "Sunlight (AM1.5G) offers 30.7 mA/cm² above the band gap of 1.45 eV, of which a film 500 nm thick on a mirror, with no reflection at its front, absorbs 25.3 by direct transitions. With only the radiative loss of a perfect absorber with that gap, a film's efficiency would be 26.9%.", "The remaining notes are on the crystal's structure and ground state.", "The crystal's relaxation began in space group R-3 with 10 atoms in the primitive cell, and didn't keep that symmetry."]}, "run_times": {"this_property": ["HSE06 single point with band energies, 2 runs (20 atoms, 24 k-points, bands at 5 k-points, spin-polarised): 6.4 to 7.6 min each on 16 vCPUs (Intel Xeon).", "PBEsol+U single point, 2 runs (20 atoms, 12 k-points, spin-polarised): 21 to 34 s each on 4 vCPUs (Intel Xeon).", "PBEsol+U search for the lowest filling of the orbitals (20 atoms, 12 k-points, spin-polarised, light settings): 70 s on 4 vCPUs (Intel Xeon).", "r²SCAN single point with independent-particle optics, 2 runs (20 atoms, 108 k-points, spin-polarised): 44 s (1 k-point for the optics, 71 empty bands) and 21 min (112 empty bands, k·p interpolation between the k-points) on 16 vCPUs.", "Together these used 9.7 vCPU-hours."]}}